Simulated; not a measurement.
{"title": "Selective deposition: Si(NCO)₄ [tetrakis(isocyanato)silane] on a layer of the inhibitor SiMe₃(NMe₂) [(dimethylamino)trimethylsilane] on methylated amorphous SiO₂ (a model of SiOCH), with 2.8 Si–CH₃ and 1.4 OH per nm²", "layer": {"each_molecule_binds_by": "SiMe₃(NMe₂) + H* → SiC₃H₉* + C₂H₇N", "molecules_in_the_full_cell": 1, "molecules_per_nm2": 0.7, "note": "The layer is taken as given here, whether or not it would form and last at a process's temperature."}, "notation": "A star marks what is bound to the surface, and an inhibitor's group is written as its formula in square brackets.", "series": [{"series": "Selective deposition: Si(NCO)₄ [tetrakis(isocyanato)silane] on a layer of SiMe₃(NMe₂) [(dimethylamino)trimethylsilane] on each surface", "what_changes": "the surface"}, {"series": "Selective deposition: each precursor on a layer of SiMe₃(NMe₂) [(dimethylamino)trimethylsilane] on methylated amorphous SiO₂ (a model of SiOCH), with 2.8 Si–CH₃ and 1.4 OH per nm²", "what_changes": "the precursor"}, {"series": "Selective deposition: Si(NCO)₄ [tetrakis(isocyanato)silane] on a layer of each inhibitor on methylated amorphous SiO₂ (a model of SiOCH), with 2.8 Si–CH₃ and 1.4 OH per nm²", "what_changes": "the inhibitor"}], "method": {"slab": "The slab was cut from a glass that the learned potential PET-MAD-S 1.6 quenched from the melt, and that r²SCAN+rVV10 relaxed to zero stress. Its lower part is held, and the cut bonds there are capped with H or OH. That potential chose which silanols to condense, and CH₃ then took the place of four of the six OH that were left. One OH lies in the open, and the other is sheltered, on a Si that also bears a CH₃. r²SCAN+rVV10 relaxed that, and found none of a learned potential's annealed forms lower. Learned potentials proposed the layer's packing. For this record DFT relaxed all but the 34 held atoms of the slab's 121 (Si₃₀C₇H₂₈O₅₆), in a periodic cell of 12.05 by 12.04 Å at 91° (1.45 nm²) that is 30 Å high.", "dft": "Plane-wave PAW DFT, with a cutoff of 540 eV (around which the plane waves fade out), the Γ point alone, Gaussian smearing of 0.01 eV and a dipole correction. Each gas is one molecule in a box, at the same cutoff. Structures were converged on r²SCAN+rVV10's own forces, to 0.05 eV/Å, or at worst 0.1, unless a doubt says otherwise, by our optimiser, in which a learned potential only chooses the next point. Each energy is then a single point with a search for lower electronic states, magnetic ones included. The values in HSE06-D3(BJ), optB88-vdW, rev-vdW-DF2 and ωB97M-V are such single points on r²SCAN+rVV10's structures, and not those methods' own minima or saddles.", "search": "The structures were proposed by the potential PET-MAD (PET-MAD-S 1.6, learned from r²SCAN without spin), with D3(BJ) added. For binding, the whole precursor was dropped on the layer from up to 32 starts, and the lowest were briefly annealed with the layer. A reaction's own start counts as bound too, unless the potential's way in to it has a hump that would hinder it. A lower start behind such a hump is noted, or listed as a reaction if it binds by over 1.8 eV. Each search's energies count from the lowest, in DFT, of a few forms of the layer alone, among them any lower one that it had itself made. These reactions were searched, unless a note says otherwise: the sort that is fastest on the clean face and up to two others, at the roomiest places that the layer leaves, and the likeliest of a few sorts of attack on the inhibitor. For each, the precursor was lowered into the layer from up to 32 starts, held with its bonds half made, and annealed. The lowest structures were climbed to saddles, or scanned along those bonds. Where the top was low, the precursor was also drawn back out by stages, to look for a higher point on its way in. DFT then converged the best path's top and its products, but didn't follow the path between them. A saddle has a negative curvature in DFT along the reacting bonds, and may have soft unstable motions besides. Where none was reached, the top is a structure that springs held, without the springs' energy, which can lie above or below the true saddle. Where the way in has a top too, the values are for the one whose free energy at 500 K is estimated to be higher, and each rate takes whichever is higher by its own method and temperature. A second learned potential also annealed some of the best structures, and its structure is used where DFT found that clearly lower. A lower pose or path, or another reaction altogether, may exist.", "states": "All of these are r²SCAN+rVV10's, unless a key names another method. An atom's number is its place in the cell, and a bonded neighbour is any atom within about 1.3 times the sum of the covalent radii, which at a saddle can be a mere contact. Energies count from the surface before the step, with any arriving gas far away. A slab's gap and edges are those of the whole thin slab at its k-points, surface states and underside included, so they aren't the material's own. The dipole is the whole cell's, and is positive where its positive end is on top. The room above a site is the mean distance to the inhibitors' nearest heavy atom from points 1.5, 3 and 4.5 Å above it, each counted up to 6 Å. Positions are those of the precursor and the atoms that hold it, with the vacuum along +z.", "rates": "Rates are by transition-state theory, from each named method's energies on r²SCAN+rVV10's structures, with a value for each temperature. The spread is the range of the methods' logarithms. rev-vdW-DF2 and optB88-vdW are close kin, so their agreement shows little. Gases are ideal, with their translation, rigid rotation, symmetry number and spin. Estimated vibrations come from a rule of ours, which turns a gas's rigid motions into soft vibrations and is fitted to calculated ones, so their prefactors are only typical ones. On 919 calculated states, most of them outside that fit, it misses the free energy's thermal part by 12% on average (about 13-fold in a rate at 280 °C), and by far more with bulky ligands, so it's shifted to match a like calculated state where there is one. For a bulky precursor that is bonded or reacting on an insulator's layer, that shift instead comes from fits of ours to how tightly its structure is held, made on about 4,000 calculated states. With each face left out in turn, they miss those states' thermal part by 5% on average (about threefold in a rate at 250 °C). They're less sure in the most crowded states, and at a top that is no saddle. Every site is taken to cover 0.2 nm², to match the calculated one, to ignore its neighbours and to trap each molecule that strikes it while it's empty. Desorption follows from that by detailed balance. “At once” marks a constant over kT/h, about 10¹³ s⁻¹, where this theory fails and no spread is given. A reaction's rate is how fast an unreacted site is converted for good, if that were its only reaction. A product can fall back until its by-product leaves, or until a further step uses it up, which is assumed to take a second. Only the time that a site spends unreacted is counted, so a rate can exceed that step's. The rate includes the wait for a molecule, so it can't exceed the collisions, and methods that all reach that limit may still differ on the barrier. Tunnelling, other conformers and a weakly bound molecule's free gliding are left out, so the spread isn't the whole error. These are single steps on an ideal face, and not rates of growth."}, "known_errors": ["This method's transition states missed our check against measurements: r²SCAN+rVV10 put 18 of 19, mostly of small molecules on silicon and metals, lower against the gas than experiments do, and was off by 0.38 eV on average (76% of their mean size, or 3.7 decades in a rate at 250 °C), and rev-vdW-DF2 by 0.30 eV (59%). A second check judged r²SCAN+rVV10's mean errors by pass marks that we fixed beforehand. Its measurements are mostly of small molecules, and its desorptions mostly of weakly bound ones, near 200 K. The 55 free-energy barriers to desorption from metals were 22% off, mostly too high, which passes, but is no better than guessing one value for all (rev-vdW-DF2 was 30% off, mostly too low, and misses). Without Au and Ag r²SCAN+rVV10's error is 32%, which would miss. The 31 on bare oxides and graphite were 18% off, which passes (rev-vdW-DF2 was 29% off, and misses). The 20 prefactors of desorption were 1.5 decades off, mostly too high, which only just passes, but is no better than guessing one value for all. The 16 free-energy barriers to a first reaction on metals were 26% off, mostly too low, which misses (rev-vdW-DF2 was 26% off, mostly too low, and misses). The 14 free-energy barriers to a layer's decomposition on metals were 51% off, mostly too high, which misses, and is no better than guessing one value for all (rev-vdW-DF2 was 50% off, and misses). The worst was four times too high, in a perfect layer that left its fragments no free site, and 3 more layers gave no value. The 10 chances that a precursor reacts at a collision were 4.2 decades off, too high in 8, which misses, and is no better than guessing one value for all (rev-vdW-DF2 was 4.0 decades off, too high in 8, and misses). About half of those references are our estimates from the dose that saturates a face, whereas the calculation is for its best site. The 12 chances that H₂ or CH₄ reacts at a collision with a metal were 1.6 decades off, too high in 12, which passes (rev-vdW-DF2 was 1.0 decades off, too high in 10, and passes). The 43 full layers' densities were 27% off, which misses. On metals the outcome was right for 42 of 43 molecules that react on heating, and 18 of 27 that leave whole, which misses. Another 5 of its slowest cases hadn't ended. No rate was checked for a precursor of Mo, Ru or Hf, on a native oxide, or for any precursor on a layer.", "The layer is one packing in a small periodic cell, on an ideal slab, and a missing molecule repeats in every cell. A real layer has a range of gaps, and boundaries and dirt, and can spread aside to make room. A co-reactant can also change it, as by hydrolysing a silane's remaining ligands. So these numbers don't say whether a real film grows. No barrier in a layer has been checked against a measurement.", "Forty cases on layers were searched again, from another seed and with twice the effort. In r²SCAN+rVV10, 76 bound states moved by 0.06 eV on average (5% of the binding), and three were lower by 0.2 to 0.9 eV. 126 reactions' tops moved by 0.15 eV (13% of their mean distance from the gas's level): 12 were lower by 0.2 to 1.3 eV, and 14 higher by 0.2 to 1.0. So the fastest rate at 250 °C moved over a hundredfold on 17 of 75 faces. Both searches share their potentials and their rules for sites, and can miss the same path.", "Outside the rates, energies are electronic ones, extrapolated to no smearing, with no zero-point, thermal or entropy terms and no spin–orbit coupling. They hold for this slab and coverage, and the slab's size wasn't varied for this case.", "These are calculated steps on ideal slabs, and no forecast of whether or where a film grows, even where the methods agree. A rule that we built on such steps called 22 of 50 published cases of selective deposition rightly (44%), where always saying “no selectivity” gets 25.", "The SiOCH slab may not be in its lowest form. "], "doubts": ["This is one patch of 1.5 nm² of one glass, whose sites differ from each other and from other patches'. It has strained small rings, and hollows about 5 Å deep. Its methyls are all on top, where a real low-k film also has them inside, and often pores."], "on_the_full_layer": {"the_layer_alone": {"room_above_the_roomiest_site_Å": 6.0, "gap_eV": {"r²SCAN+rVV10": 5.81, "HSE06-D3(BJ)": 6.68}, "band_edges_from_the_vacuum_eV": {"r²SCAN+rVV10": {"highest_filled": -7.05, "lowest_empty": -1.24}, "HSE06-D3(BJ)": {"highest_filled": -7.72, "lowest_empty": -1.04}}, "dipole_e_Å": 0.0}, "binding": {"value": {"quantity": "adsorption energy of the whole precursor, which is negative where it binds", "eV": {"r²SCAN+rVV10": -0.77, "HSE06-D3(BJ)": -0.85, "optB88-vdW": -0.97, "rev-vdW-DF2": -0.65, "ωB97M-V": -0.82}, "agreement": "The slab's 5 methods with dispersion agree on the sign, and span 0.32 eV, or 42% of r²SCAN+rVV10's value."}, "held_by": "no bond or hydrogen bond, going by distances", "shortest_distances_Å": {"its C to the face's O": 2.86}, "height_of_its_Si_above_the_undisturbed_layer's_highest_heavy_atom_Å": -0.6, "bader_charge_of_the_bound_molecule_e": -0.03}, "reactions": [{"sort": "exchange of its NCO with the face's O–H", "equation": "O–H* + Si(NCO)₄ → O–Si(NCO)₃* + HNCO", "outcome": "DFT converged a saddle, which in the learned potential leads from the whole precursor to the products. On the way in between the inhibitors, the potential found no hump that lay above both its own top of the reaction and a level 1.1 eV under the gas.", "values": [{"quantity": "energy of the saddle, from the layer and the gas apart", "eV": {"r²SCAN+rVV10": 1.04, "HSE06-D3(BJ)": 1.06, "optB88-vdW": 0.87, "rev-vdW-DF2": 1.11, "ωB97M-V": 1.06}, "agreement": "The slab's 5 methods with dispersion agree on the sign, and span 0.24 eV, or 23% of r²SCAN+rVV10's value."}, {"quantity": "barrier, from the bound precursor to the saddle", "eV": {"r²SCAN+rVV10": 1.81, "HSE06-D3(BJ)": 1.91, "optB88-vdW": 1.84, "rev-vdW-DF2": 1.76, "ωB97M-V": 1.88}, "agreement": "The slab's 5 methods with dispersion span 0.15 eV, or 8% of r²SCAN+rVV10's value."}, {"quantity": "that top less the same reaction's on the clean face, each from its own reactants apart, in its own cell and at its own best site, which needn't be the same one", "eV": {"r²SCAN+rVV10": 0.5, "HSE06-D3(BJ)": 0.59, "optB88-vdW": 0.49, "rev-vdW-DF2": 0.52, "ωB97M-V": 0.47}, "agreement": "The slab's 5 methods with dispersion agree on the sign, and span 0.12 eV, or 24% of r²SCAN+rVV10's value."}, {"quantity": "reaction energy with all the products on the surface, from the layer and the gas apart", "eV": {"r²SCAN+rVV10": -0.64, "HSE06-D3(BJ)": -0.64, "optB88-vdW": -0.86, "rev-vdW-DF2": -0.48, "ωB97M-V": -0.71}, "agreement": "The slab's 5 methods with dispersion agree on the sign, and span 0.38 eV, or 59% of r²SCAN+rVV10's value."}, {"quantity": "reaction energy with its last product in the gas, from the layer and the gas apart", "eV": {"r²SCAN+rVV10": -0.24, "HSE06-D3(BJ)": -0.26, "optB88-vdW": -0.4, "rev-vdW-DF2": -0.12, "ωB97M-V": -0.33}, "agreement": "The slab's 5 methods with dispersion agree on the sign, and span 0.28 eV, or 117% of r²SCAN+rVV10's value."}], "states": [{"state": "the reaction's top", "energy_eV": 1.04, "lengths_Å": {"H108–N125": 1.4, "Si122–O107": 1.76, "O107–H108": 1.1, "Si122–N125": 2.13}, "height_of_its_Si_above_the_undisturbed_layer's_highest_heavy_atom_Å": -1.0, "bonded_neighbours_Å": {"O107": "H108 1.10, Si72 1.70, Si122 1.76", "H108": "O107 1.10", "Si122": "N134 1.69, N128 1.70, N131 1.74, N125 2.13, O107 1.76", "N125": "C124 1.21, Si122 2.13"}, "bader_charges_e": {"O107": -1.58, "H108": 0.64, "Si122": 3.3, "N125": -1.6}, "gap_eV": {"r²SCAN+rVV10": 5.64, "HSE06-D3(BJ)": 6.54}, "dipole_e_Å": -0.44}, {"state": "the products on the surface", "energy_eV": -0.64, "lengths_Å": {"H108–N125": 1.02, "Si122–O107": 1.6, "O107–H108": 4.32, "Si122–N125": 4.64}, "height_of_its_Si_above_the_undisturbed_layer's_highest_heavy_atom_Å": -1.4, "bonded_neighbours_Å": {"O107": "Si122 1.60, Si72 1.63", "H108": "N125 1.02", "Si122": "O107 1.60, N128 1.69, N131 1.69, N134 1.71", "N125": "H108 1.02, C124 1.20"}, "bader_charges_e": {"O107": -1.68, "H108": 0.53, "Si122": 3.32, "N125": -1.4}, "gap_eV": {"r²SCAN+rVV10": 5.63, "HSE06-D3(BJ)": 6.52}, "dipole_e_Å": -0.32}, {"state": "the surface without what leaves", "energy_eV": -0.24, "lengths_Å": {"Si122–O107": 1.61}, "height_of_its_Si_above_the_undisturbed_layer's_highest_heavy_atom_Å": -2.3, "bonded_neighbours_Å": {"O107": "Si122 1.61, Si72 1.63", "Si122": "O107 1.61, N128 1.68, N131 1.70, N134 1.70"}, "bader_charges_e": {"O107": -1.69, "Si122": 3.32}, "gap_eV": {"r²SCAN+rVV10": 5.83, "HSE06-D3(BJ)": 6.71}, "dipole_e_Å": -0.18}], "positions_Å": {"the reaction's top": "Si72 8.70 6.69 14.61; O107 7.41 6.47 15.69; H108 6.37 6.19 15.49; Si122 7.02 6.85 17.36; O123 2.95 6.64 16.47; C124 4.10 6.41 16.41; N125 5.27 6.15 16.37; O126 5.52 3.79 19.22; C127 6.16 4.69 18.84; N128 6.87 5.60 18.50; O129 10.84 6.70 18.29; C130 9.75 6.99 18.01; N131 8.65 7.36 17.70; O132 4.43 9.79 18.08; C133 5.30 9.03 17.89; N134 6.24 8.32 17.71"}}, {"sort": "an attack across the Si–O bond that anchors the inhibitor", "equation": "O–[C₃H₉Si]* + Si(NCO)₄ → O–Si(NCO)₃* + [C₃H₉Si]NCO", "outcome": "DFT converged a saddle, which in the learned potential leads from the whole precursor to the products. On the way in between the inhibitors, the potential found no hump that lay above both its own top of the reaction and a level 1.1 eV under the gas.", "values": [{"quantity": "energy of the saddle, from the layer and the gas apart", "eV": {"r²SCAN+rVV10": 1.63, "HSE06-D3(BJ)": 1.74, "optB88-vdW": 1.52, "rev-vdW-DF2": 1.75, "ωB97M-V": 1.52}, "agreement": "The slab's 5 methods with dispersion agree on the sign, and span 0.23 eV, or 14% of r²SCAN+rVV10's value."}, {"quantity": "barrier, from the bound precursor to the saddle", "eV": {"r²SCAN+rVV10": 2.4, "HSE06-D3(BJ)": 2.59, "optB88-vdW": 2.49, "rev-vdW-DF2": 2.4, "ωB97M-V": 2.34}, "agreement": "The slab's 5 methods with dispersion span 0.25 eV, or 10% of r²SCAN+rVV10's value."}, {"quantity": "reaction energy with all the products on the surface, from the layer and the gas apart", "eV": {"r²SCAN+rVV10": -0.82, "HSE06-D3(BJ)": -0.85, "optB88-vdW": -0.95, "rev-vdW-DF2": -0.66, "ωB97M-V": -0.86}, "agreement": "The slab's 5 methods with dispersion agree on the sign, and span 0.29 eV, or 35% of r²SCAN+rVV10's value."}, {"quantity": "reaction energy with its last product in the gas, from the layer and the gas apart", "eV": {"r²SCAN+rVV10": -0.43, "HSE06-D3(BJ)": -0.43, "optB88-vdW": -0.42, "rev-vdW-DF2": -0.35, "ωB97M-V": -0.42}, "agreement": "The slab's 5 methods with dispersion agree on the sign, and span 0.08 eV, or 19% of r²SCAN+rVV10's value."}], "states": [{"state": "the reaction's top", "energy_eV": 1.63, "lengths_Å": {"Si109–N125": 2.04, "Si122–O106": 1.9, "Si109–O106": 2.13, "Si122–N125": 1.79}, "height_of_its_Si_above_the_undisturbed_layer's_highest_heavy_atom_Å": -0.8, "bonded_neighbours_Å": {"O106": "Si71 1.66, Si122 1.90, Si109 2.13", "Si109": "C110 1.86, C114 1.86, C118 1.88, N125 2.04, O106 2.13", "Si122": "N134 1.72, N131 1.73, N125 1.79, N128 1.81, O106 1.90", "N125": "C124 1.23, Si122 1.79, Si109 2.04"}, "bader_charges_e": {"O106": -1.65, "Si109": 2.97, "Si122": 3.29, "N125": -1.77}, "gap_eV": {"r²SCAN+rVV10": 4.62, "HSE06-D3(BJ)": 5.64}, "dipole_e_Å": -0.53}, {"state": "the products on the surface", "energy_eV": -0.82, "lengths_Å": {"Si109–N125": 1.74, "Si122–O106": 1.62, "Si109–O106": 5.13, "Si122–N125": 4.26}, "height_of_its_Si_above_the_undisturbed_layer's_highest_heavy_atom_Å": -1.1, "bonded_neighbours_Å": {"O106": "Si122 1.62, Si71 1.62", "Si109": "N125 1.74, C110 1.86, C114 1.86, C118 1.86", "Si122": "O106 1.62, N134 1.69, N128 1.69, N131 1.69", "N125": "C124 1.19, Si109 1.74"}, "bader_charges_e": {"O106": -1.67, "Si109": 3.03, "Si122": 3.32, "N125": -1.78}, "gap_eV": {"r²SCAN+rVV10": 5.53, "HSE06-D3(BJ)": 6.41}, "dipole_e_Å": -0.54}, {"state": "the surface without what leaves", "energy_eV": -0.43, "lengths_Å": {"Si122–O106": 1.6}, "height_of_its_Si_above_the_undisturbed_layer's_highest_heavy_atom_Å": -1.8, "bonded_neighbours_Å": {"O106": "Si122 1.60, Si71 1.62", "Si122": "O106 1.60, N131 1.68, N128 1.69, N134 1.69"}, "bader_charges_e": {"O106": -1.68, "Si122": 3.33}, "gap_eV": {"r²SCAN+rVV10": 6.18, "HSE06-D3(BJ)": 7.1}, "dipole_e_Å": -0.35}]}], "not_searched": ["The clean face's reaction Si(NCO)₄ → SiC₄N₄O₄(CH₃)*, with what it took from the face in brackets wasn't searched here."], "rates": {"celsius": [150, 250, 350], "gas_pressure_Pa": 10, "log10_collisions_with_a_site_per_second": [4.3, 4.2, 4.2], "the_whole_molecule": {"vibrations": "estimated", "entropy_of_adsorption_J_per_mol_K_at_250_C_and_1_bar": -187, "desorption": {"log10_prefactor_per_second_at_250_C": 17.8, "arrhenius_activation_energy_eV_at_250_C": {"r²SCAN+rVV10": 0.66, "rev-vdW-DF2": 0.54, "optB88-vdW": 0.85, "HSE06-D3(BJ)": 0.74, "ωB97M-V": 0.7}, "log10_rate_constant_per_second": {"r²SCAN+rVV10": [9.9, 11.4, 12.4], "rev-vdW-DF2": [11.3, 12.6, "at once"], "optB88-vdW": [7.6, 9.5, 10.9], "HSE06-D3(BJ)": [9.0, 10.7, 11.8], "ωB97M-V": [9.4, 11.0, 12.1], "spread": [3.7, 3.1, null]}}, "log10_share_of_sites_taken_if_it_did_not_react": {"r²SCAN+rVV10": [-5.7, -7.2, -8.3], "rev-vdW-DF2": [-7.1, -8.4, -9.2], "optB88-vdW": [-3.3, -5.3, -6.7], "HSE06-D3(BJ)": [-4.7, -6.5, -7.6], "ωB97M-V": [-5.1, -6.8, -7.9], "spread": [3.8, 3.1, 2.5]}}, "reactions": [{"equation": "O–H* + Si(NCO)₄ → O–Si(NCO)₃* + HNCO", "vibrations": "estimated", "over_its_transition_state_from_the_bound_molecule": {"log10_prefactor_per_second_at_250_C": 10.1, "arrhenius_activation_energy_eV_at_250_C": {"r²SCAN+rVV10": 1.7, "rev-vdW-DF2": 1.66, "optB88-vdW": 1.73, "HSE06-D3(BJ)": 1.8, "ωB97M-V": 1.77}, "log10_rate_constant_per_second": {"r²SCAN+rVV10": [-10.2, -6.3, -3.7], "rev-vdW-DF2": [-9.6, -5.9, -3.3], "optB88-vdW": [-10.5, -6.6, -3.9], "HSE06-D3(BJ)": [-11.4, -7.3, -4.5], "ωB97M-V": [-11.0, -7.0, -4.2], "spread": [1.8, 1.4, 1.2]}}, "log10_reverse_rate_constant_per_second": {"r²SCAN+rVV10": [-7.9, -4.2, -1.8], "rev-vdW-DF2": [-6.9, -3.4, -1.1], "optB88-vdW": [-8.6, -4.8, -2.2], "HSE06-D3(BJ)": [-8.2, -4.5, -2.0], "ωB97M-V": [-9.0, -5.2, -2.5], "spread": [2.1, 1.8, 1.4]}, "desorption_of_its_by_product": {"log10_prefactor_per_second_at_250_C": 15.7, "arrhenius_activation_energy_eV_at_250_C": {"r²SCAN+rVV10": 0.3, "optB88-vdW": 0.36, "HSE06-D3(BJ)": 0.29, "ωB97M-V": 0.28}, "log10_rate_constant_per_second": {"r²SCAN+rVV10": [12.1, 12.8, "at once"], "rev-vdW-DF2": [12.5, "at once", "at once"], "optB88-vdW": [11.4, 12.2, 12.8], "HSE06-D3(BJ)": [12.3, 12.9, "at once"], "ωB97M-V": [12.3, 13.0, "at once"], "spread": [1.1, null, null]}}, "log10_chance_that_a_colliding_molecule_reacts_before_it_leaves": {"r²SCAN+rVV10": [-20.1, -17.7, -16.1], "rev-vdW-DF2": [-21.0, -18.5, -16.7], "optB88-vdW": [-18.1, -16.1, -14.8], "HSE06-D3(BJ)": [-20.4, -18.0, -16.3], "ωB97M-V": [-20.4, -18.0, -16.3], "spread": [2.9, 2.4, 1.9]}, "log10_rate_per_site_per_second_if_it_were_the_only_reaction": {"r²SCAN+rVV10": [-15.8, -13.5, -11.9], "rev-vdW-DF2": [-16.7, -14.3, -12.5], "optB88-vdW": [-13.8, -11.9, -10.6], "HSE06-D3(BJ)": [-16.1, -13.8, -12.1], "ωB97M-V": [-16.1, -13.8, -12.1], "spread": [2.9, 2.4, 1.9]}}, {"equation": "O–[C₃H₉Si]* + Si(NCO)₄ → O–Si(NCO)₃* + [C₃H₉Si]NCO, where the inhibitor's group is in square brackets", "vibrations": "estimated", "over_its_transition_state_from_the_bound_molecule": {"log10_prefactor_per_second_at_250_C": 9.1, "log10_rate_constant_per_second": {"r²SCAN+rVV10": [-18.9, -13.5, -9.9], "rev-vdW-DF2": [-18.9, -13.6, -9.9], "optB88-vdW": [-20.0, -14.4, -10.6], "HSE06-D3(BJ)": [-21.1, -15.4, -11.4], "ωB97M-V": [-18.2, -13.0, -9.4], "spread": [2.9, 2.4, 2.0]}}, "log10_rate_per_site_per_second_if_it_were_the_only_reaction": {"r²SCAN+rVV10": [-24.5, -20.8, -18.2], "rev-vdW-DF2": [-26.0, -21.9, -19.2], "optB88-vdW": [-23.3, -19.8, -17.3], "HSE06-D3(BJ)": [-25.8, -21.8, -19.1], "ωB97M-V": [-23.3, -19.8, -17.4], "spread": [2.7, 2.1, 1.9]}}]}}, "run_times": ["annealing of the layer with the learned potential PET-MAD and D3(BJ) (121 atoms): 353 s on 16 vCPUs (AMD EPYC).", "search for the precursor's poses on the layer with the learned potential PET-MAD and D3(BJ) (134 atoms): 731 s on 16 vCPUs (Intel Xeon).", "search for the precursor's reaction in the layer with the learned potential PET-MAD and D3(BJ), 2 runs (134 atoms): 2,766 to 3,430 s each on 16 vCPUs (AMD EPYC).", "r²SCAN+rVV10 relaxation of a molecule in the DFT code, with the learned potential PET-MAD choosing the steps, 3 runs (4 to 16 atoms): 15 to 47 s each on 8 vCPUs (AMD EPYC).", "r²SCAN+rVV10 single point of a molecule in the DFT code, with a search for lower electronic states, 3 runs (4 to 16 atoms): 25 to 77 s each on 8 vCPUs (AMD EPYC, Intel Xeon).", "r²SCAN+rVV10 relaxation, with the learned potential PET-MAD choosing the steps, 9 runs (118 to 134 atoms): 27 to 144 s each on 16 vCPUs (AMD EPYC, Intel Xeon).", "anneals by molecular dynamics, and relaxations with a learned potential, and not DFT, 3 runs (134 atoms): 122 to 159 s each on one shared H100.", "r²SCAN+rVV10 single point, with a search for lower electronic states, 8 runs (118 to 134 atoms): 64 to 260 s each on 16 vCPUs (AMD EPYC, Intel Xeon).", "r²SCAN+rVV10 search for a saddle in the DFT code, with the learned potential PET-MAD choosing the steps, 4 runs (134 atoms): 99 to 263 s each on 16 vCPUs (AMD EPYC, Intel Xeon).", "search for a free molecule's chelates with the learned potential PET-MAD and D3(BJ), 2 runs (16 atoms): 64 to 70 s each on 8 vCPUs (Intel Xeon).", "rev-vdW-DF2 single point, with a search for lower electronic states (121 atoms): 50 s on 16 vCPUs (AMD EPYC).", "optB88-vdW single point, with a search for lower electronic states (121 atoms): 70 s on 16 vCPUs (AMD EPYC).", "HSE06-D3(BJ) single point, with a search for lower electronic states (121 atoms): 13 s on one H200.", "ωB97M-V single point, with a search for lower electronic states (121 atoms): 31 s on one H200.", "rev-vdW-DF2 single point of a molecule in the DFT code, with a search for lower electronic states, 3 runs (4 to 16 atoms): 20 to 60 s each on 8 vCPUs (AMD EPYC, Intel Xeon).", "optB88-vdW single point of a molecule in the DFT code, with a search for lower electronic states, 3 runs (4 to 16 atoms): 11 to 60 s each on 8 vCPUs (AMD EPYC, Intel Xeon).", "HSE06-D3(BJ) single point of a molecule in the DFT code, with a search for lower electronic states (13 atoms): 37 s on 16 vCPUs (AMD EPYC).", "ωB97M-V single point of a molecule in the DFT code, with a search for lower electronic states (13 atoms): 242 s on 16 vCPUs (Intel Xeon).", "HSE06-D3(BJ) single point of a molecule in the DFT code, with a search for lower electronic states, 2 runs (4 to 16 atoms): 37 to 39 s each on 8 vCPUs (AMD EPYC, Intel Xeon).", "ωB97M-V single point of a molecule in the DFT code, with a search for lower electronic states, 2 runs (4 to 16 atoms): 56 to 137 s each on 8 vCPUs (AMD EPYC).", "rev-vdW-DF2 single points on 7 structures in the DFT code, with a search for lower electronic states (134 atoms): 914 s on 16 vCPUs (Intel Xeon).", "optB88-vdW single points on 7 structures in the DFT code, with a search for lower electronic states (134 atoms): 760 s on 16 vCPUs (Intel Xeon).", "HSE06-D3(BJ) single points on 7 structures in the DFT code, with a search for lower electronic states (134 atoms): 4,351 s on 16 vCPUs (Intel Xeon).", "ωB97M-V single points on 7 structures in the DFT code, with a search for lower electronic states (134 atoms): 16,704 s on 16 vCPUs (Intel Xeon)."]}